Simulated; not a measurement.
{"property": "capture of carriers at a defect's level", "host": "diamond", "formula": "C", "space_group": "Fd-3m", "defect": "Mg on a site of C next to O on a site of C", "symbol": "Mg_C–O_C", "level": "(+1/0)", "series": ["Capture at the levels of Mg_C–O_C in diamond", "Capture at the (+1/0) level of Mg_C in diamond, alone and with a neighbouring defect", "Capture at the (+1/0) level of O_C in diamond, alone and with a neighbouring defect"], "method": "Every value is calculated by DFT, and not measured, in our plane-wave PAW DFT code. Each is under its method's name: the screened hybrid HSE06; DD-r²SCAN, which is r²SCAN with a share of 1/ε∞ = 0.173 of unscreened exact exchange; the middle-range hybrid HISS; or plain r²SCAN, whose gap is too narrow. The cell has 216 sites, on r²SCAN's lattice, with a shifted 2×2×2 k-mesh and smooth cutoffs centred on 510 eV (HSE06 and HISS) and 540 eV (DD-r²SCAN and r²SCAN). Each charge's start came from a search of many sites, shapes and spins in r²SCAN and HSE06, on an earlier build. HSE06 relaxed those starts. To find two states that a downhill path joins, one charge's structure is then given the other charge and relaxed. Each method relaxed both states at those spins, and followed each along the line through the minima, with closed shells kept unpolarised. Lower electronic states were searched for at both minima's structures, and not at the other points. The points take a looser SCF tolerance than the default, which moved a test's energy by under 0.2 meV. Where the carrier leaves its orbital on the defect, the difference of the two curves is extended as a straight line. Levels have Kumagai and Oba's correction (Phys. Rev. B 89, 195205), and count from that method's own band edges. Cross-sections follow Alkauskas, Yan and Van de Walle (Phys. Rev. B 90, 075202), on each method's anharmonic curves. All take HSE06's electron–phonon coupling with the bands within 26 meV of the edge, uncorrected for the cell's charge, and a point charge's Sommerfeld factor at HSE06's harmonic mean mass. That analysis is by our own code. There is no spin–orbit coupling, dispersion term, vibrational entropy or narrowing of the gap by vibrations.", "lab_check": {"result": "This kind missed most of the marks that were set before it was compared with measurements. Only its levels passed. The figures are HSE06's, mostly for Si, Ge and GaN, and no gate oxide or silicon nitride was checked.", "levels": "Passed in HSE06 and DD-r²SCAN, and missed in the other two. 55 of 57 were found, and missed by 0.13 eV on average (10% of the gap), and by up to 0.67. DD-r²SCAN's missed by 0.13, HISS's by 0.18 and r²SCAN's by 0.28. Differences within a host missed by 0.14 eV, which is 90% of their mean size, though those over 0.2 eV had the right sign in 93% of pairs. The only three in oxides (Ga₂O₃ and ZnO) were all about 0.4 eV too shallow (34 to 71% of their depth). HSE06's gaps of GaN and AlN are 8% too narrow, and the other hybrids' 5 to 16% too wide. Oxides' gaps may be further off.", "relaxation_energies": "Missed. 20 were too large by 0.17 eV on average (53% of the measured mean), as an offset and not a factor, and the other hybrids' were larger still. In GaN about 0.07 eV of that comes from how the measured ones are defined. Changes within a host were good to 28%, and those over 0.1 eV had the right sign in 96% of pairs. Ten phonon energies were 37% too low, largely as they leave out the ions beyond the cell.", "light": "Missed. All 16 energies were too low, by 0.45 eV on average (17%; DD-r²SCAN's missed by 12% and HISS's by 11%) and by up to 1.3 in ZnO, though changes over 0.2 eV within a host all had the right sign. Ten widths in GaN were within 11% on average, but their order was unreliable.", "cross_sections": "Missed badly. 30 of 44 got a value. The 16 that release under three times their relaxation energy were off by a median factor of 10, and by up to 10⁵. The other 14 were off by a median factor of about 6,000, and by up to 10¹⁰ or more, nearly all too low, as were all 7 at attractive centres.", "barriers": "Missed. The cross-sections' own had a value for only 11, which missed by 0.02 eV on average, or as much as their size. Of the 16 classical barriers on the curves, 8 were under 0.1 eV, and the rest were 0.12 to 2.3 eV. So a high barrier or a small cross-section here doesn't show that the real capture is slow."}, "known_error": "A random sample, of 69 levels of 25 defects, was repeated in HSE06 in a cell about twice as large, at one k-point. In gaps over 2 eV the levels moved by 0.3% of the gap on average, the relaxation energies by 1.5% of their mean and the barriers by 5% of theirs. In narrower gaps those were 1.3%, 7% and 27%, the last mostly in a few cases. Cross-sections typically moved under twofold, but at worst by over 10⁵ (in Ge). By the later, fuller set of those repeats, about one in nine distances between the minima, and one in seven Huang–Rhys factors, moved by 10% or more. Searching 26 crossings in all coordinates changed their barriers by about 20% of their mean, and lowered 5 by over 0.1 eV. In a small cell, VASP's HSE06 repeated 172 sums of the two relaxation energies to 0.3% of their mean in the wider gaps, and to 0.5% in the narrower. In one more it ended in another electronic state, and was 55% higher. A barrier that rests on an extended curve is rough. Searching 61 defects again, with three times the random moves, found a lower state at 7 of their 183 stable charges (4%).", "definitions": "Q is the mass-weighted distance along the straight line from the higher charge's minimum (x = 0) to the lower's (x = 1). A charge's relaxation energy is its energy at the other's structure above its own minimum. Its phonon energy is from the cell's curvature along Q about that minimum, and its Huang–Rhys factor counts the phonons in its relaxation. A barrier on the curves is the least classical energy at which the two states meet, with the carrier at its band's edge. Tunnelling or a crossing off the line can make a real activation energy far lower, and a repulsive centre's field adds to it. Marcus's is (released − λ)²/4λ, for the mean relaxation energy λ, where the two are within twofold. A capture is inverted if it releases more than the final charge's relaxation energy. Light's energies are vertical ones, between the level and that band's edge. They're given where they lie in the gap and both charges keep the carrier on the defect, and don't show that it glows. A width is at half height, for a Gaussian. It takes one vibration along the line for all those in the cell, and so is narrower than they would give wherever soft and stiff ones both take part. A cross-section is for direct capture by many phonons alone, into one final structure, and is the coefficient over √(3kT/m), with the density-of-states mass. It leaves out capture through excited or hydrogen-like states, other vibrations, Auger capture and light, so a real one can be far larger. The carrier is taken to be in its band, though many oxides trap holes by themselves. A host's atom between the sites, with an empty site beside it, has sometimes just swung aside by about 1 Å, with its bonds whole. A small v is a vacancy.", "notes_with_values_in_HSE06_unless_they_name_another_method": ["Some of these results are doubtful; see the notes after them."], "band_gap_eV": {"HSE06": 5.3, "DD-r²SCAN": 5.59, "HISS": 6.02, "r²SCAN": 4.36}, "level_above_valence_band_eV": {"HSE06": 1.38, "DD-r²SCAN": 1.54, "HISS": 1.68, "r²SCAN": 0.95}, "distance_between_the_minima_u½Å": {"HSE06": 0.52, "DD-r²SCAN": 0.6, "HISS": 0.72, "r²SCAN": 0.47}, "longest_move_of_an_atom_Å": {"HSE06": 0.07, "DD-r²SCAN": 0.09, "HISS": 0.11, "r²SCAN": 0.07}, "states": [{"charge": 1, "net_spin_μB": 3, "structure_in_HSE06": "One Mg lies 0.39 Å from a 4-fold site of C, with 1 O at 1.71 Å and 10 C at 1.87 to 2.58 Å. One O lies 0.49 Å from a 4-fold site of C, with 2 C at 1.42 Å and 1 Mg at 1.71 Å. Those two atoms are 1.71 Å apart.", "relaxation_energy_eV": {"HSE06": 0.16, "DD-r²SCAN": 0.18, "HISS": 0.22, "r²SCAN": 0.13}, "phonon_energy_meV": {"HSE06": 69, "DD-r²SCAN": 65, "HISS": 61, "r²SCAN": 70}, "Huang_Rhys_factor": {"HSE06": 2.3, "DD-r²SCAN": 2.8, "HISS": 3.6, "r²SCAN": 1.9}}, {"charge": 0, "net_spin_μB": 2, "structure_in_HSE06": "One Mg lies 0.32 Å from a 4-fold site of C, with 1 O at 1.72 Å and 10 C at 1.83 to 2.59 Å. One O lies 0.48 Å from a 4-fold site of C, with 2 C at 1.42 Å and 1 Mg at 1.72 Å. Those two atoms are 1.72 Å apart.", "relaxation_is_a_rough_one_from_an_extended_curve_in": "r²SCAN", "relaxation_energy_eV": {"HSE06": 0.16, "DD-r²SCAN": 0.19, "HISS": 0.24, "r²SCAN": 0.13}, "phonon_energy_meV": {"HSE06": 70, "DD-r²SCAN": 66, "HISS": 63, "r²SCAN": 71}, "Huang_Rhys_factor": {"HSE06": 2.3, "DD-r²SCAN": 2.8, "HISS": 3.8, "r²SCAN": 1.8}}], "electron_capture": {"reaction": "Mg_C–O_C(+1) + e⁻ → Mg_C–O_C(0)", "centre": "attractive", "energy_released_eV": {"HSE06": 3.92, "DD-r²SCAN": 4.05, "HISS": 4.34, "r²SCAN": 3.41}, "barrier_rests_on_an_extended_curve_in": "HSE06, DD-r²SCAN, HISS and r²SCAN", "barrier_on_the_curves_eV": {"HSE06": "over 2.5", "DD-r²SCAN": "over 2.5", "HISS": "over 2.5", "r²SCAN": "over 2.5"}, "Marcus's_barrier_eV": {"HSE06": "over 2.5", "DD-r²SCAN": "over 2.5", "HISS": "over 2.5", "r²SCAN": "over 2.5"}, "emitted_light_eV": {"HSE06": 3.76, "DD-r²SCAN": 3.86, "HISS": 4.1}, "its_width_at_0_K_eV": {"HSE06": 0.25, "DD-r²SCAN": 0.26, "HISS": 0.29}, "absorbed_light_that_frees_the_carrier_eV": {"HSE06": 4.07, "DD-r²SCAN": 4.23, "HISS": 4.57, "r²SCAN": 3.54}, "doubts_on_the_cross_section": "In HSE06 the capture releases over three times its relaxation energy, where one vibration gives far too little, and other routes usually take over. An attractive centre often captures much faster through its hydrogen-like states.", "direct_multiphonon_cross_section_at_300_K_cm²": {"HSE06": "under 1e-24", "DD-r²SCAN": "under 1e-24", "HISS": "under 1e-24", "r²SCAN": "under 1e-24"}, "in_HSE06": {"coupling_eV_per_u½Å": 0.049, "coupling_taken_at": "Mg_C–O_C(0)", "Sommerfeld_factor_at_300_K": 17.0}}, "hole_capture": {"reaction": "Mg_C–O_C(0) + h⁺ → Mg_C–O_C(+1)", "centre": "neutral", "energy_released_eV": {"HSE06": 1.38, "DD-r²SCAN": 1.54, "HISS": 1.68, "r²SCAN": 0.95}, "barrier_on_the_curves_eV": {"HSE06": "over 2.5", "DD-r²SCAN": "over 2.5", "HISS": "over 2.5"}, "Marcus's_barrier_eV": {"HSE06": 2.39, "DD-r²SCAN": 2.49, "HISS": 2.27, "r²SCAN": 1.3}, "emitted_light_eV": {"HSE06": 1.22, "DD-r²SCAN": 1.36, "HISS": 1.45, "r²SCAN": 0.82}, "its_width_at_0_K_eV": {"HSE06": 0.24, "DD-r²SCAN": 0.25, "HISS": 0.26, "r²SCAN": 0.22}, "absorbed_light_that_frees_the_carrier_eV": {"HSE06": 1.54, "DD-r²SCAN": 1.72, "HISS": 1.92}, "doubts_on_the_cross_section": "In HSE06 the capture releases over three times its relaxation energy, where one vibration gives far too little, and other routes usually take over.", "direct_multiphonon_cross_section_at_300_K_cm²": {"HSE06": "under 1e-24", "DD-r²SCAN": "under 1e-24", "HISS": "under 1e-24", "r²SCAN": 3.4e-21}, "in_HSE06": {"coupling_eV_per_u½Å": 0.035, "coupling_taken_at": "Mg_C–O_C(+1)", "Sommerfeld_factor_at_300_K": 1.0}}, "agreement_between_methods": {"the_level_lies": {"in the gap's lower half": "HSE06, DD-r²SCAN, HISS and r²SCAN"}, "the_lower_barrier_on_the_curves_is": {"neither, within 0.05 eV or both too high": "HSE06, DD-r²SCAN and HISS", "the hole's": "r²SCAN"}, "the_electron's_capture_is": {"inverted": "HSE06, DD-r²SCAN, HISS and r²SCAN"}, "the_hole's_capture_is": {"inverted": "HSE06, DD-r²SCAN, HISS and r²SCAN"}, "range_of_λ_among_the_hybrids_as_percent_of_its_mean": 38}, "atoms_in_HSE06": {"orbital_that_takes_the_carrier": "By Löwdin's projections at x = 0.5 and one k-point, which can make like atoms differ, it has 33% on C3 (mostly p) and 32% on C4 (mostly p), and 8% on the half of the atoms that is furthest from the defect.", "bonds_and_near_distances_that_change_most_Å_from_+1_to_0": ["C6–Mg1 2.342 → 2.410", "C7–Mg1 2.361 → 2.408", "C8–Mg1 2.361 → 2.408", "C3–Mg1 1.870 → 1.834", "C4–Mg1 1.870 → 1.834", "C5–Mg1 2.044 → 2.017"], "columns": "atom | place at x = 0, in Å from the defect's middle | move to x = 1, in Å | moments at x = 0 and 1, in μB", "nearest_atoms": ["Mg1 | -0.34 0.71 -0.34 | -0.05 -0.03 -0.05 | 0.16 0.09", "O1 | 0.34 -0.71 0.34 | 0.00 0.01 0.00 | 0.11 0.10", "C1 | 1.20 -1.29 -0.63 | 0.00 0.01 0.00 | 0.01 0.01", "C2 | -0.63 -1.29 1.20 | 0.00 0.01 0.00 | 0.01 0.01", "C3 | -1.70 1.74 0.44 | 0.02 -0.04 -0.01 | 0.37 0.09", "C4 | 0.44 1.73 -1.70 | -0.01 -0.04 0.02 | 0.37 0.10", "C5 | -1.58 -0.31 -1.58 | -0.03 -0.03 -0.03 | 0.30 0.36", "C6 | 1.32 0.85 1.32 | 0.00 0.01 0.00 | 0.50 0.51", "C7 | -0.63 2.49 1.20 | -0.01 0.00 0.00 | 0.04 0.02", "C8 | 1.20 2.49 -0.63 | 0.00 -0.01 -0.01 | 0.04 0.02"]}, "curves_in_HSE06": {"columns": "x | Q in u½Å | the cell's energy in eV above its own minimum, of Mg_C–O_C(+1) | of Mg_C–O_C(0). Brackets mark a point that the curve leaves out, as one charge's electrons are changing their state there or before it, and a dash one that wasn't obtained.", "points": ["-4.05 | -2.12 | 2.600 | –", "-2.97 | -1.56 | 1.401 | –", "-1.95 | -1.02 | 0.601 | –", "-0.94 | -0.49 | 0.140 | (0.528)", "0.00 | 0.00 | 0.000 | 0.157", "0.25 | 0.13 | 0.010 | 0.089", "0.50 | 0.26 | 0.039 | 0.039", "0.75 | 0.39 | 0.088 | 0.010", "1.00 | 0.52 | 0.157 | 0.000", "1.94 | 1.02 | 0.590 | 0.141", "2.94 | 1.54 | 1.354 | 0.602", "3.94 | 2.06 | 2.452 | 1.402", "5.00 | 2.62 | 3.952 | 2.600"]}, "host_crystal": {"primitive_cell_Å": ["0.0000 1.7799 -1.7799", "-1.7799 -1.7799 0.0000", "0.0000 1.7799 1.7799"], "supercell_matrix": [[-3, 0, 3], [-3, 0, -3], [-3, -6, -3]], "nearest_image_Å": 10.7, "means_over_directions_in_r²SCAN": {"optical_permittivity": 5.78, "static_permittivity": 5.78}, "masses_of_one_band_and_valley_in_HSE06": {"electron": {"density_of_states": 0.48, "harmonic_mean": 0.37}, "hole": {"density_of_states": 0.61, "harmonic_mean": 0.33}}}, "notes_on_the_results": {"notes_with_values_in_HSE06_unless_they_name_another_method": ["In the search for starts Mg_C–O_C(+1) had another spin within 0.1 eV, so its spin is undecided.", "In r²SCAN the search's lowest Mg_C–O_C(+1) had a net spin of 1 μB, but that method's values here are at HSE06's spin.", "In the search for starts Mg_C–O_C(0) had another spin within 0.1 eV, so its spin is undecided."]}, "run_times": ["HSE06 relaxation and search for lower electronic states in our DFT code, 3 runs (216 atoms): 36 to 57 s each on one H100.", "HSE06 in our DFT code: both charges' relaxations, the points of both curves, and the searches for lower electronic states (216 atoms): 317 s on one H100.", "HSE06 relaxation of the perfect supercell, and band edges in the primitive cell, in our DFT code (216 atoms): 13 s on one H100.", "HSE06 electron–phonon couplings with the band edges in our DFT code (216 atoms): 203 s on one H100.", "DD-r²SCAN in our DFT code: both charges' relaxations, the points of both curves, and the searches for lower electronic states (216 atoms): 386 s on one H100.", "DD-r²SCAN relaxation of the perfect supercell, and band edges in the primitive cell, in our DFT code (216 atoms): 15 s on one H100.", "HISS in our DFT code: both charges' relaxations, the points of both curves, and the searches for lower electronic states (216 atoms): 396 s on one H100.", "HISS relaxation of the perfect supercell, and band edges in the primitive cell, in our DFT code (216 atoms): 24 s on one H100.", "r²SCAN in our DFT code: both charges' relaxations, the points of both curves, and the searches for lower electronic states (216 atoms): 1,611 s on 32 vCPUs (Intel Xeon 6975P-C).", "r²SCAN relaxation of the perfect supercell, and band edges in the primitive cell, in our DFT code (216 atoms): 38 s on 32 vCPUs (Intel Xeon)."]}